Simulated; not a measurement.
{"formula": "ZnWO4", "space_group": "P2_1/c", "property": "orbital make-up of the electronic states", "method": {"name": "r²SCAN, with Löwdin's projections of the states", "program": "our DFT code", "known_error": "In our tests on 61 crystals, our DFT code and VASP agreed within 0.05 eV on a centre and 1 point on a share nine times in ten, but another choice of orbitals often changes a share by 10 to 60% of itself, and typically moves a centre by 0.1 eV, or by 0.3 for an early metal's d and 0.7 for a metal's p."}, "notes": ["Our DFT code projects the states on free atoms' orbitals, made orthogonal by Löwdin's method, and our own script averages over energy, so counts and shares are approximate.", "A shell's centre is the mean energy of the middle 80% of its filled states, over all its element's atoms, and its marks are the means around their 10% and 90% points. Its count includes its share of the bonds, so a formally empty shell has one too.", "What a shell has below the lowest energy that is counted, as in the 2s bands of N, O and F, is left out, so its count can be short.", "In our tests against measurement (in arXiv:1505.05245 and arXiv:2007.11150), r²SCAN put the d states of Zn and Cd 1.6 to 3.2 eV too high.", "Energies are from the valence-band top, and states are counted down to −12 eV, or −17 for Zn 3d. A shell may have gaps between its marks, so its centre is a mean and needn't be a level. Weight in a distant band can pull a mark far out, and the centre too.", "The shares of the highest filled and the lowest empty state are means over any states that are degenerate with them. Those within 0.3 eV can differ, since a flatter band nearby can outweigh that state.", "The rest of the states lies in shells that aren't named, such as most elements' outer s, or in no orbital, as between the atoms. Most metals' empty p shells aren't projected on, so their neighbours' counts and shares take in part of that weight.", "These states are calculated without spin–orbit coupling, which would split W 5d."], "caution": "The crystal's structure or ground state is in some doubt; see the notes after the results.", "structure": {"cell": {"a": 5.543, "b": 4.673, "c": 5.565, "beta": 112.39}, "sites": [["Zn", "2a", 0, 0, 0], ["W", "2d", 0.5, 0, 0.5], ["O", "4e", 0.1815, 0.1894, 0.3835], ["O", "4e", 0.3667, 0.7208, 0.6833]], "relaxed_in": "r²SCAN", "starting_structure": "a calculated one from the Alexandria database"}, "values": {"filled_shells": {"Zn 3d": {"electrons_per_atom": 9.9, "centre_eV": -4.49, "lower_mark_eV": -5.6, "upper_mark_eV": -2.5}, "W 5d": {"electrons_per_atom": 3.0, "centre_eV": -4.87, "lower_mark_eV": -6.9, "upper_mark_eV": -2.0}, "O 2p": {"electrons_per_atom": 5.0, "centre_eV": -3.13, "lower_mark_eV": -6.2, "upper_mark_eV": -0.9}}, "shares_within_0.3_eV_of_the_valence_band_top_percent": {"O 2p": 79, "Zn 3d": 18, "W 5d": 2, "the rest": 2}, "shares_within_0.3_eV_of_the_conduction_band_bottom_percent": {"W 5d": 81, "O 2p": 17, "the rest": 2}, "shares_of_the_highest_filled_state_percent": {"O 2p": 80, "Zn 3d": 19, "the rest": 1}, "shares_of_the_lowest_empty_state_percent": {"W 5d": 87, "O 2p": 12, "the rest": 1}}, "ground_state": {"method": "r²SCAN", "program": "our DFT code", "energy_above_hull_meV_per_atom": 105, "magnetic_order": "none"}, "notes_on_the_results": {"notes": ["The remaining notes are on the crystal's structure and ground state.", "The crystal lies 105 meV per atom above another structure of this formula, a measured one (COD 1520641) in space group P2/c.", "At its size, the gap in r²SCAN is typically 20 to 40% too narrow, by our tests, and can be under half the real one."]}, "run_times": {"this_property": ["Our DFT code, r²SCAN single point with density of states (12 atoms, 150 k-points, 1,452-point k-mesh for the density of states): 19 s on 16 vCPUs (AMD EPYC)."]}}